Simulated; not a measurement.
{"solid": "RhAl", "about": "A candidate conductor for atomic layer deposition. It was relaxed from a database's structure, with no shaking. No other forms were searched, so this needn't be the lowest or the usual one.", "method": "Plane-wave PAW DFT, with no Hubbard U or spin–orbit coupling. rev-vdW-DF2 made the structures, and the other functionals are single points on those. Each energy had a search for lower electronic states, and is extrapolated to no smearing. optB88-vdW is close kin to rev-vdW-DF2, so their agreement shows little, and RPBE has no dispersion, which leaves layered and molecular crystals strained or unbound. Every functional's thermal terms come from rev-vdW-DF2's harmonic phonons (by phonopy), at a fixed volume, with no electronic, magnetic or configurational entropy. Melting, sublimation and other changes of phase are ignored.", "lab_check": "Against 26 measured enthalpies of formation of silicides and aluminides, the mean absolute error was 0.032 eV an atom (5.9% of the mean size) in rev-vdW-DF2, 0.046 (8.6%) in r²SCAN+rVV10, 0.049 (9.1%) in optB88-vdW and 0.026 (4.8%) in RPBE. In rev-vdW-DF2, 226 differences between them of over 0.1 eV an atom (0.29 on average) were 15% off, and 100% had the right sign. So rev-vdW-DF2 met our pass mark (0.07 eV an atom and 15%, with differences under 50% off and 85% right in sign). Other solids weren't checked.", "formation_in_eV_an_atom": {"from": "solid Rh and solid Al", "static_energy": {"rev-vdW-DF2": -1.07, "r²SCAN+rVV10": -1.155, "optB88-vdW": -1.075, "RPBE": -1.064}, "agreement_on_that": "The methods agree on the sign, and range over 0.09 eV an atom, or 8% of their mean.", "enthalpy_at_298_K": {"rev-vdW-DF2": -1.067, "r²SCAN+rVV10": -1.152, "optB88-vdW": -1.072, "RPBE": -1.061}, "free_energy_at_200_°C": {"rev-vdW-DF2": -1.048, "r²SCAN+rVV10": -1.133, "optB88-vdW": -1.053, "RPBE": -1.042}, "free_energy_at_300_°C": {"rev-vdW-DF2": -1.043, "r²SCAN+rVV10": -1.129, "optB88-vdW": -1.049, "RPBE": -1.037}, "free_energy_at_400_°C": {"rev-vdW-DF2": -1.039, "r²SCAN+rVV10": -1.125, "optB88-vdW": -1.044, "RPBE": -1.033}}, "in_rev-vdW-DF2": {"space_group": "Pm-3m (221)", "volume_in_Å³_an_atom": 13.36, "shortest_distances_in_Å": {"Al–Al": 2.99, "Al–Rh": 2.589, "Rh–Rh": 2.99}, "structure": {"cell": {"a_Å": 2.99, "b_Å": 2.99, "c_Å": 2.99, "alpha": 90.0, "beta": 90.0, "gamma": 90.0}, "fractional_positions": "Al 0.0000 0.0000 0.0000; Rh 0.5000 0.5000 0.5000"}, "phonons": {"atoms_in_the_supercell": 70, "highest_in_cm⁻¹_with_no_LO–TO_splitting": 394, "zero_point_energy_in_eV_an_atom": 0.042, "entropy_at_298_K_in_J/K_a_mole_of_formula_units": 51.7}}, "relaxed_in_each_other_functional": {"r²SCAN+rVV10": {"volume_changes_by_percent": -1.8}, "optB88-vdW": {"volume_changes_by_percent": 1.0}, "RPBE": {"volume_changes_by_percent": 3.1}}, "run_times": ["rev-vdW-DF2 relaxation of a crystal (2 atoms): 4 s on 16 vCPUs (AMD EPYC).", "rev-vdW-DF2 single point, with a search for lower electronic states (2 atoms): 7 s on 16 vCPUs (AMD EPYC).", "r²SCAN+rVV10 single point, with a search for lower electronic states (2 atoms): 9 s on 16 vCPUs (AMD EPYC).", "optB88-vdW single point, with a search for lower electronic states (2 atoms): 8 s on 16 vCPUs (AMD EPYC).", "RPBE single point, with a search for lower electronic states (2 atoms): 11 s on 16 vCPUs (AMD EPYC).", "rev-vdW-DF2 forces for phonopy's finite displacements, in the DFT code (70 atoms): 100 s on 16 vCPUs (AMD EPYC).", "r²SCAN+rVV10 relaxation of a crystal (2 atoms): 4 s on 16 vCPUs (AMD EPYC).", "optB88-vdW relaxation of a crystal (2 atoms): 4 s on 16 vCPUs (AMD EPYC).", "RPBE relaxation of a crystal (2 atoms): 4 s on 16 vCPUs (AMD EPYC)."]}